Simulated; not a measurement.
{"formula": "Fe3NiP4", "space_group": "Pm", "property": "magnetic ground state among collinear orders", "method": {"name": "r²SCAN", "program": "dft", "known_error": "On metals of V to Ni other than oxides and halides in our tests, it told rightly whether a magnet has a net moment or is an antiferromagnet in 82 of 96, made strong magnets' net moments 14% too large on average, and gave moments to 13 of 22 that have no magnetic order. Its competing phases and elements may have used any of our builds. Put on one zero, their energies agreed within 0.13 meV per atom in nine of ten, but about one magnetic run in fifty ended in another state."}, "notes": ["The moments are spins alone, and a site's is that within a sphere whose radius is about 0.4 of its atom's shortest bond.", "A label such as Fe1 counts that element's sites, in the structure's order.", "The polarisation is averaged over about 0.1 eV.", "Moments that are too large can reverse the polarisation's sign, as they do in iron.", "r²SCAN puts the magnetic metals Cr, Fe and Co too low in energy beside many of their compounds, so one that has been made can seem unstable, most of all where that element is among its competing phases.", "In our tests r²SCAN made most magnetic metals' net moments too large, a few by over half. A weak moment can be several times too large, and even a large one may not be real."], "caution": "Some of these results are doubtful; see the notes after them.", "values": {"magnetic_order": "ferrimagnetic", "kind_of_order_is_decided_in_this_method": true, "net_moment_μB_per_formula_unit": 1.62, "magnetisation_T": 0.2, "site_moments_μB": {"Fe1": -1.08, "Fe2": 1.34, "Fe3": 1.25, "Ni": 0.14}, "spin_polarisation_at_fermi_level_percent": 30, "list_of_orders": [{"order": "the ground state's order (spins opposed in all of the Fe1–Fe2 pairs at 2.64 Å, all of the Fe1–Fe3 pairs at 2.78 Å, none of the Fe2–Fe2 pairs at 3.13 Å and none at 5.73 Å)", "energy_meV_per_magnetic_atom": -36}, {"order": "parallel spins (0.5 to 1.1 μB on Fe)", "energy_meV_per_magnetic_atom": 0}, {"order": "spins opposed in none of the Fe1–Fe2 pairs at 2.64 Å, all of the Fe1–Fe3 pairs at 2.78 Å, none of the Fe2–Fe2 pairs at 3.13 Å and none at 5.73 Å", "energy_meV_per_magnetic_atom": 3.3}]}, "structure": {"cell": {"a": 5.147, "b": 3.134, "c": 5.726, "beta": 89.98}, "sites": [["Fe", "1a", 0, 0, 0], ["Fe", "1a", 0.5012, 0, 0.8984], ["Fe", "1b", -0.0032, 0.5, 0.4015], ["Ni", "1b", 0.4972, 0.5, 0.4962], ["P", "1a", 0.1873, 0, 0.6309], ["P", "1a", 0.6941, 0, 0.2674], ["P", "1b", 0.2996, 0.5, 0.1232], ["P", "1b", 0.8082, 0.5, 0.7707]], "relaxed_in": "r²SCAN", "starting_structure": "a calculated one from the Materials Project"}, "ground_state": {"method": "r²SCAN", "program": "dft", "energy_above_hull_meV_per_atom": 32}, "notes_on_the_results": {"notes": ["By their coarse meshes of k-points, the list's energies can be several meV off.", "Spins are opposed in all of the Fe1–Fe2 pairs at 2.64 Å and in all of the Fe1–Fe3 pairs at 2.78 Å.", "This is the lowest state found from 36 collinear starts. The list's distances and energies, per Fe, are from rougher runs with fewer k-points, on one structure close to the final one. With the two compared states relaxed and with the full k-points, this state lies 16.8 meV per Fe below parallel spins. The list leaves out further states, from +6.9 up."]}}